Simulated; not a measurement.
{"formula": "Sc6Pt5Ga", "space_group": "P2/m", "property": "Bader charges", "method": {"name": "r²SCAN, with Bader's analysis of the density", "program": "our DFT code", "known_error": "In our tests on over 100 crystals, our DFT code's and VASP's mean charges of an element differed by 0.01 e in the median, and by about 0.3 e at most, in perchlorates, where our DFT code's match a calculation with all the electrons."}, "notes": ["Sites are numbered by element in the order of the structure's list, and are given only where an element's atoms differ by 0.05 e or more.", "A Bader charge is not an oxidation state: in a salt it's usually smaller, and in an alloy it also counts how the atoms share the space.", "Our own script averages the atoms' charges, and gives any maximum of the density on a bond between two like atoms of a non-metal or metalloid to those atoms.", "Electrons between the atoms, as in an electride, count as an atom's unless the density has a maximum there.", "The values leave out spin–orbit coupling."], "values": {"mean_charges_e": {"Sc": 1.65, "Pt": -1.83, "Ga": -0.74}, "charges_of_unlike_sites_e": {"Pt1": -1.91, "Pt2": -1.67, "Pt3": -1.95}, "mean_basin_volumes_Å3": {"Sc": 10.4, "Pt": 26.6, "Ga": 20.2}}, "structure": {"cell": {"a": 4.648, "b": 6.549, "c": 7.432, "beta": 107.99}, "sites": [["Sc", "2i", 0, 0.2403, 0], ["Sc", "4o", 0.3292, 0.2519, 0.6611], ["Pt", "1d", 0.5, 0, 0], ["Pt", "2m", 0.1735, 0, 0.345], ["Pt", "2n", 0.1523, 0.5, 0.2964], ["Ga", "1e", 0.5, 0.5, 0]], "relaxed_in": "r²SCAN", "starting_structure": "a calculated one from the Alexandria database"}, "ground_state": {"method": "r²SCAN", "program": "our DFT code", "energy_above_hull_meV_per_atom": 24, "magnetic_order": "none"}, "notes_on_the_results": {"notes": ["The remaining notes are on the crystal's structure and ground state.", "The crystal's structure is within 0.1 Å of space group Cmmm."]}, "run_times": {"this_property": ["Our DFT code, r²SCAN single point with Bader charges (12 atoms, 400 k-points): 20 s on 16 vCPUs (AMD EPYC)."]}}